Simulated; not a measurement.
{"formula": "AgAs2O6", "space_group": "C2/m", "property": "a calculation that gave no result", "of": {"calculation": "magnetocrystalline anisotropy", "settings": {"functional": "r2SCAN", "self-consistent": false}}, "method": {"name": "magnetocrystalline anisotropy, for the crystal as relaxed in r²SCAN", "program": "dft"}, "notes": ["The remaining notes are on the crystal's structure and ground state.", "r²SCAN can choose the wrong magnetic order, or give one to a crystal that really has none."], "caution": "The crystal's structure or ground state is in some doubt; see the notes after the results.", "structure": {"cell": {"a": 4.834, "b": 8.463, "c": 4.86, "beta": 95.47}, "sites": [["Ag", "2a", 0, 0, 0], ["As", "4h", 0, 0.3299, 0.5], ["O", "4i", 0.3567, 0, 0.2917], ["O", "8j", 0.2088, 0.1877, 0.7113]], "relaxed_in": "r²SCAN", "starting_structure": "a calculated one, made by putting other elements into a structure from the Materials Project or the Crystallography Open Database and relaxing it with the learned potential PET-OMat"}, "ground_state": {"method": "r²SCAN", "program": "dft", "energy_above_hull_meV_per_atom": 7, "magnetic_order": "antiferromagnetic", "kind_of_order_is_decided_in_this_method": false}, "notes_on_the_results": {"notes": ["The anisotropy is not settled, since second variation couldn't be solved, and self-consistent runs alone aren't made for an order of so low a symmetry. The finest k-mesh has 90 points, with a smearing of 0.05 eV.", "The remaining notes are on the crystal's structure and ground state.", "The crystal's relaxation began in space group P-31m with 9 atoms in the primitive cell, and didn't keep that symmetry.", "The crystal lies 7 meV per atom above another structure of this formula, one from our own calculations in space group C2/c.", "The magnetic order is undecided, since the states that were compared may fill their orbitals differently.", "Against the structure on which the magnetic orders were first compared, the lowest one's relaxation strains the crystal by up to 5.0% and shifts atoms by up to 0.10 Å.", "Without a U, the gap in r²SCAN of a compound with moments on an open d shell can be several times too narrow."]}, "run_times": {"this_calculation": ["r²SCAN single point with force-theorem magnetic anisotropy, stopped by an error (18 atoms, 90 k-points, spin-polarised): 26 s on 16 vCPUs (AMD EPYC).", "r²SCAN single point (18 atoms, 90 k-points, spin-polarised): 13 s on 16 vCPUs (AMD EPYC).", "pymatgen, Ewald sums of magnetic dipoles: 1 s on 4 vCPUs (AMD EPYC).", "Together these used 10 vCPU-minutes."]}}